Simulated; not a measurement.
{"formula": "RbHgF5", "space_group": "C2/m", "property": "band gap under pressure", "method": {"name": "r²SCAN, from cells of slightly less and more volume with the shape and atoms relaxed, at 0 K", "program": "dft", "known_error": "In our tests of r²SCAN on nine mostly stiff crystals without moments, the gap's dE/d ln V was on average 1.0 eV from the measured one and its dE/dP 7 meV per GPa, though a soft crystal's error per GPa can be many times that."}, "notes": ["The remaining notes are on the crystal's structure and ground state.", "The ground state's two gaps alone don't show whether spin–orbit coupling has inverted the bands."], "caution": "Some of these results are doubtful; see the notes after them.", "values": {"gap_slope_with_pressure_meV_per_GPa": 14.4, "gap_slope_with_log_volume_eV": -0.29, "least_direct_gap_slope_with_log_volume_eV": -0.33, "hydrostatic_bulk_modulus_GPa": 20.1}, "structure": {"cell": {"a": 10.853, "b": 8.692, "c": 7.658, "beta": 135.24}, "sites": [["Rb", "4i", 0.2035, 0, 0.4053], ["Hg", "4e", 0.25, 0.25, 0], ["F", "4i", 0.159, 0, 0.9986], ["F", "8j", 0.0057, 0.2895, 0.7033], ["F", "8j", 0.2119, 0.308, 0.2024]], "relaxed_in": "r²SCAN", "starting_structure": "a calculated one from the Alexandria database"}, "ground_state": {"method": "r²SCAN", "program": "dft", "energy_above_hull_meV_per_atom": 1, "band_gap_eV": 0.07, "band_gap_with_spin_orbit_eV": 0.13, "magnetic_order": "none"}, "notes_on_the_results": {"notes": ["With 1% less and more volume (steps of 0.01 in ln V), and the shape and atoms relaxed, the pressure changes by +0.21 and −0.20 GPa, which is a bulk modulus of 20.1 GPa. Each 1% of volume changes a by 0.48%, b by 0.19% and c by 0.37%, and the angles too.", "The r²SCAN gap changes by +3 meV when squeezed and by −3 meV when stretched, so dE/d ln V is −0.29 eV and dE/dP is 14.4 meV per GPa.", "The least direct gap changes by +3 meV when squeezed and by −4 meV when stretched, so its dE/d ln V is −0.33 eV and its dE/dP is 16.1 meV per GPa.", "A slope of under 1 eV in the volume is within the method's error, so even its sign is unsure.", "Spin–orbit coupling may invert the bands, and these values, which leave it out, could then be far off.", "The remaining notes are on the crystal's structure and ground state.", "In r²SCAN, a gap as narrow as this crystal's is often half the real one, or less."]}, "run_times": {"this_property": ["r²SCAN relaxation in a fixed cell, 7 runs (14 atoms, 7×7×7 k-mesh): from 9 s (1 step) to 47 s (5 steps) on 16 vCPUs, summing to 3.6 min.", "r²SCAN single point with band energies, 3 runs (14 atoms, bands at 238 k-points): from 18 s (192 k-points) to 37 s (180 k-points) on 16 vCPUs (Intel Xeon), summing to 80 s.", "Together these used 79 vCPU-minutes."]}}